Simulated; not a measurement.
{"formula": "Zr2AuGa3", "space_group": "Cm", "property": "relaxed structure and formation energy", "method": {"name": "r²SCAN", "program": "our DFT code", "known_error": "On alloys and other crystals with few anions or none in our tests, it missed measured formation enthalpies by 0.05 eV per atom and volumes by 1.5% on average. Its competing phases and elements may have used any of our builds. Put on one zero, their energies agreed within 0.13 meV per atom in nine of ten, but about one magnetic run in fifty ended in another state."}, "notes": ["A learned potential took the relaxation's first steps, and DFT finished it. No distortion of lower symmetry was looked for, except any that an order of spins or orbitals brings, so the crystal may be unstable against one.", "The values with spin–orbit coupling rest on a further run, with no atom moved. All the others leave it out. In our tests on six compounds, our DFT code and VASP differed by 0.01 eV per atom on average in the coupling's effect on the formation energy.", "The hull is built from a list of measured and predicted phases of these elements, in the same method. Most of those were relaxed by a learned potential and then loosely by DFT, which in a few left the potential's cell as it was.", "In our tests the cohesive energies of 22 transition metals missed by 0.4 eV per atom on average, and a compound carries its elements' errors in proportion.", "The states at the Fermi level are averaged over about 0.1 eV.", "A label such as Zr1 counts that element's sites, in the structure's order.", "The formation energy is relative to ω-Zr (lower in r²SCAN than its usual form), fcc Au and α-Ga.", "Our list of phases has no other structure of this formula, so none was compared."], "values": {"formation_energy_eV_per_atom": -0.645, "energy_above_hull_meV_per_atom": 16, "cohesive_energy_eV_per_atom": 4.53, "band_gap_eV": 0.0, "states_at_fermi_level_per_eV_per_atom": 0.39, "unenhanced_sommerfeld_coefficient_mJ_per_K2_per_mol_of_atoms": 0.93, "density_g_per_cm3": 9.12, "volume_Å3_per_atom": 17.87, "magnetic_order": "none", "formation_energy_with_spin_orbit_eV_per_atom": -0.661, "band_gap_with_spin_orbit_eV": 0.0, "states_at_fermi_level_with_spin_orbit_per_eV_per_atom": 0.39, "dimensions_of_bonding": 3, "is_polar": true, "nearest_neighbours_Å": {"Au–Ga": 2.5, "Ga–Ga": 2.51, "Zr–Ga": 2.9}, "neighbours": {"Zr1": "9 Ga (8 at 2.94 to 3.01 and 1 at 3.38 Å), 3 Au (2 at 3.09 and 1 at 3.23 Å) and 4 Zr (1 at 3.41, 1 at 3.49 and 2 at 3.65 Å)", "Zr2": "9 Ga (7 at 2.90 to 3.01 and 2 at 3.39 to 3.40 Å), 3 Au (2 at 2.97 and 1 at 3.02 Å) and 4 Zr (1 at 3.41, 1 at 3.49 and 2 at 3.65 Å)", "Au": "4 Ga (2 at 2.50, 1 at 2.55 and 1 at 2.66 Å) and 6 Zr at 2.97 to 3.23 Å", "Ga1": "3 Ga (1 at 2.51 and 2 at 2.52 Å), 1 Au at 2.66 Å and 6 Zr (5 at 2.90 to 3.01 and 1 at 3.38 Å)", "Ga2": "3 Ga (2 at 2.52 and 1 at 2.78 Å), 1 Au at 2.55 Å and 6 Zr (5 at 2.93 to 3.01 and 1 at 3.39 Å)", "Ga3": "2 Au at 2.50 Å, 2 Ga at 2.51 and 2.78 Å and 6 Zr (5 at 2.95 to 2.99 and 1 at 3.40 Å)"}, "lowest_mixture_of_other_formulas": [{"formula": "ZrGa2", "space_group": "Imma", "share_of_atoms": 0.5, "formation_energy_eV_per_atom": -0.642, "structure_is_from": "our own calculations"}, {"formula": "ZrAuGa", "space_group": "P-6m2", "share_of_atoms": 0.5, "formation_energy_eV_per_atom": -0.68, "structure_is_from": "the Materials Project"}], "energy_above_that_mixture_meV_per_atom": 16}, "structure": {"cell": {"a": 10.158, "b": 4.156, "c": 6.683, "beta": 130.53}, "sites": [["Zr", "2a", 0, 0, 0], ["Zr", "2a", 0.1108, 0, 0.6159], ["Au", "2a", 0.3896, 0, 0.2081], ["Ga", "2a", 0.3933, 0, 0.6097], ["Ga", "2a", 0.7091, 0, 0.4248], ["Ga", "2a", 0.7098, 0, 0.0088]], "relaxed_in": "r²SCAN", "before_relaxation": {"source": "a guess, made by putting other elements into another crystal's structure, and relaxing or resizing it with learned potentials", "space_group": "Cm", "cell": {"a": 10.301, "b": 4.123, "c": 6.735, "beta": 130.83}, "sites": [["Zr", "2a", 0, 0, 0], ["Zr", "2a", 0.129, 0, 0.6326], ["Au", "2a", 0.3993, 0, 0.2161], ["Ga", "2a", 0.4017, 0, 0.6077], ["Ga", "2a", 0.7133, 0, 0.4278], ["Ga", "2a", 0.716, 0, 0.0203]]}}, "notes_on_the_results": {"notes": ["The ZrGa₂ in the mixture lies 26 meV per atom below a measured form, which is in space group Cmmm (COD 1522709).", "The relaxed crystal is itself among the listed phases, one built by analogy with a form of Zr₂CuGa₃.", "No lower state came from starting with parallel or opposed spins."]}, "run_times": {"relaxation_and_ground_state": ["The learned potential PET-MAD, first guess at the structure, which DFT may not use (6 atoms): 12 s on 4 vCPUs (AMD EPYC).", "Our DFT code, r²SCAN single point, 8 runs (6 atoms): from 10 s (288 k-points, light settings) to 29 s (864 k-points) on 4 vCPUs (AMD EPYC), summing to 2.5 min.", "Our DFT code, r²SCAN single point, 4 runs (12 atoms, spin-polarised, light settings): from 13 s to 23 s (both of those: 144 k-points) on 16 vCPUs (AMD EPYC), summing to 63 s.", "Our DFT code, r²SCAN relaxation (6 atoms, 360 k-points, 7 steps): 16 s on 16 vCPUs (AMD EPYC).", "Our DFT code, r²SCAN single point with band energies (6 atoms, 450 k-points, bands at 577 k-points): 16 s on 16 vCPUs (AMD EPYC).", "Our DFT code, r²SCAN single point with density of states (6 atoms, 192 k-points, 1,536-point k-mesh for the density of states): 12 s on 16 vCPUs (AMD EPYC).", "Our DFT code, r²SCAN+SOC single point with density of states (6 atoms, 192 k-points, 1,536-point k-mesh for the density of states): 35 s on 16 vCPUs (AMD EPYC).", "Together these used 49 vCPU-minutes."]}}